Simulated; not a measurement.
{"formula": "RbH", "space_group": "Fm-3m", "property": "relaxed structure and ground state", "method": {"name": "AM05", "program": "VASP 6.6.1", "in_general": "The crystal is relaxed with density functional theory in VASP, a plane-wave PAW code, using AM05, a GGA functional, with spin. DFT starts from a learned potential's guess (PET-MAD or PET-OMat) where that lies near the starting structure, and from the starting structure too where the guess goes far. A few collinear magnetic orders are tried wherever a moment survives, and the relaxation keeps the starting symmetry unless such an order lowers it. All this is at 0 K, for perfectly ordered crystals, without zero-point energy, spin–orbit coupling, a Hubbard U or long-range dispersion forces. VASP gives the energies, forces and stresses, and our own optimiser moves the atoms and the cell, with the stress corrected for the finite cutoff.", "caveats": ["H₂ and N₂ may have been run in smaller boxes in this functional, which moves their energies by about 4 and 3 meV per atom."]}, "values": {"volume_Å3_per_atom": 27.44, "density_g_per_cm3": 2.62, "formation_energy_eV_per_atom": -0.128, "band_gap_eV": 2.87, "least_direct_gap_eV": 2.87, "magnetic_order": "none"}, "structure": {"cell": {"a": 6.032}, "sites": [["Rb", "4a", 0, 0, 0], ["H", "4b", 0.5, 0.5, 0.5]], "relaxed_in": "AM05", "starting_structure": "a measured one, of the deuterated compound, from the Crystallography Open Database", "before_relaxation": {"space_group": "Fm-3m", "cell": {"a": 6.026}, "sites": [["Rb", "4a", 0, 0, 0], ["H", "4b", 0.5, 0.5, 0.5]]}}, "measured": ["Measured at 298 K: a = 6.026 Å (Fahlquist et al., Journal of the American Chemical Society, 2011; COD 4106785). That crystal had deuterium in place of hydrogen. The relaxed volume is 0.3% larger."], "notes_on_the_results": {"notes": ["Relaxed RbH: space group Fm-3m, 2 atoms in the primitive cell, 27.44 Å³ per atom, 2.62 g/cm³", "Neighbours: Rb has 6 H at 3.02 Å [RbH₆ octahedron]. H has 6 Rb at 3.02 Å.", "Formation energy: −0.128 eV per atom, from bcc Rb (space group Im-3m) and H₂ molecules.", "Magnetism: no moments survive from a start with parallel spins.", "Band gap (AM05): 2.87 eV, direct, at L."]}, "run_times": {"this_calculation": ["VASP, AM05 single point (2 atoms, 5×5×5 k-mesh, spin-polarised, light settings): 17 s on 16 vCPUs (AMD EPYC).", "The learned potential PET-OMat, finite-difference Hessian to precondition DFT's relaxation, 2 runs (2 atoms): 7 to 8 s each on 4 vCPUs (Intel Xeon).", "VASP, AM05 relaxation, 2 runs (2 atoms, 3 steps): 27 s (5×5×5 k-mesh) and 34 s (7×7×7 k-mesh) on 16 vCPUs (AMD EPYC).", "VASP, AM05 single point with band energies (2 atoms, 6×6×6 k-mesh, bands at 50 k-points): 16 s on 16 vCPUs (AMD EPYC).", "Together these used 26 vCPU-minutes."]}}